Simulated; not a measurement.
{"formula": "Sc2IrZn", "space_group": "Fm-3m", "property": "relaxed structure and formation energy", "method": {"name": "r²SCAN", "program": "dft", "known_error": "On alloys and other crystals with few anions or none in our tests, it missed measured formation enthalpies by 0.05 eV per atom and volumes by 1.5% on average. Its competing phases and elements may have used any of our builds. Put on one zero, their energies agreed within 0.13 meV per atom in nine of ten, but about one magnetic run in fifty ended in another state."}, "notes": ["A learned potential took the relaxation's first steps, and DFT finished it. No distortion of lower symmetry was looked for, except any that an order of spins or orbitals brings, so the crystal may be unstable against one.", "The values with spin–orbit coupling rest on a further run, with no atom moved. All the others leave it out.", "The hull is built from a list of measured and predicted phases of these elements, in the same method. Most of those were relaxed by a learned potential and then loosely by DFT, which in a few left the potential's cell as it was.", "In our tests the cohesive energies of 22 transition metals missed by 0.4 eV per atom on average, and a compound carries its elements' errors in proportion.", "The states at the Fermi level are averaged over about 0.1 eV.", "The formation energy is relative to hcp Sc (ferromagnetic in r²SCAN, unlike the real metal; the moments lower that metal by about 40 meV per Sc atom), fcc Ir and hcp Zn.", "Our list of phases has no other structure of this formula, so none was compared.", "The relaxed crystal is itself among the listed phases, one from the Materials Project."], "structure": {"cell": {"a": 6.52}, "sites": [["Sc", "8c", 0.25, 0.25, 0.25], ["Ir", "4a", 0, 0, 0], ["Zn", "4b", 0.5, 0.5, 0.5]], "relaxed_in": "r²SCAN", "before_relaxation": {"source": "a calculated one from the Materials Project", "space_group": "Fm-3m", "cell": {"a": 6.529}, "sites": [["Sc", "8c", 0.25, 0.25, 0.25], ["Ir", "4a", 0, 0, 0], ["Zn", "4b", 0.5, 0.5, 0.5]]}}, "values": {"formation_energy_eV_per_atom": -0.783, "energy_above_hull_meV_per_atom": 6, "cohesive_energy_eV_per_atom": 4.95, "band_gap_eV": 0.0, "states_at_fermi_level_per_eV_per_atom": 0.51, "unenhanced_sommerfeld_coefficient_mJ_per_K2_per_mol_of_atoms": 1.19, "density_g_per_cm3": 8.33, "volume_Å3_per_atom": 17.33, "magnetic_order": "none", "formation_energy_with_spin_orbit_eV_per_atom": -0.779, "band_gap_with_spin_orbit_eV": 0.0, "states_at_fermi_level_with_spin_orbit_per_eV_per_atom": 0.52, "dimensions_of_bonding": 3, "is_polar": false, "nearest_neighbours_Å": {"Sc–Ir": 2.82, "Sc–Zn": 2.82}, "neighbours": {"Sc": "4 Zn at 2.82 Å, 4 Ir at 2.82 Å and 6 Sc at 3.26 Å", "Ir": "8 Sc at 2.82 Å and 6 Zn at 3.26 Å", "Zn": "8 Sc at 2.82 Å and 6 Ir at 3.26 Å"}, "lowest_mixture_of_other_formulas": [{"formula": "Sc4Ir3Zn", "space_group": "R-3m", "share_of_atoms": 0.571, "formation_energy_eV_per_atom": -0.968, "structure_is_by_analogy": true}, {"formula": "Sc6IrZn5", "space_group": "Cmmm", "share_of_atoms": 0.429, "formation_energy_eV_per_atom": -0.55, "structure_is_from": "Alexandria"}], "energy_above_that_mixture_meV_per_atom": 6}, "notes_on_the_results": {"notes": ["No lower state came from starting with parallel spins."]}, "run_times": {"relaxation_and_ground_state": ["The learned potential PET-MAD, first guess at the structure, which DFT may not use (4 atoms): 16 s on 4 vCPUs (Intel Xeon).", "r²SCAN single point, 4 runs (4 atoms): from 4 s (8×8×8 k-mesh, light settings) to 6 s (8×8×8 k-mesh, spin-polarised, light settings) on 4 vCPUs (AMD EPYC), summing to 20 s.", "r²SCAN relaxation, 2 runs (4 atoms, 4 steps): 7 s (8×8×8 k-mesh) and 14 s (15×15×15 k-mesh) on 4 vCPUs (AMD EPYC).", "r²SCAN single point with band energies (4 atoms, 9×9×9 k-mesh, bands at 108 k-points): 7 s on 4 vCPUs (AMD EPYC).", "r²SCAN single point with density of states (4 atoms, 2,000 k-points): 8 s on 4 vCPUs (AMD EPYC).", "r²SCAN+SOC single point with density of states (4 atoms, 2,000 k-points): 7 s on 16 vCPUs (AMD EPYC).", "Together these used 6.7 vCPU-minutes."]}}